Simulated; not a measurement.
{"material": "amorphous Ti₀.₇Nb₀.₃O₁.₈₄N₀.₂ on GaN", "family": "amorphous insulators on GaN and silicon carbide", "design": {"channel": "GaN", "host": "Ti", "guest": "Nb", "share": 0.3, "nitrogen": 0.1}, "what": "one cell of amorphous Ti₀.₇Nb₀.₃O₁.₈₄N₀.₂", "formula": "Nb10Ti23N6O62", "method": "Quenched from the melt with the learned potential PET-MAD, which also gave the vibrations, and relaxed with its cell in r²SCAN (our DFT code). The gap with vibrations is from one snapshot, so its difference from the gap at rest is noisy. A gap is at Γ. It passes over one filled level for every 20 anions, and up to as many empty ones that are spread over fewer than ten atoms. The optical permittivity is from r²SCAN in VASP.", "check_against_measurements": {"summary": "Barriers for holes were compared with 18 photoemission values from three groups, mostly of simple oxides on GaN. A change of insulator within one group's values was 0.63 eV off, against 1.03 eV for predicting no change, but among the metal oxides alone it was hardly better than predicting no change. Barriers for electrons failed the same check (1.6 eV off, no better than no change), and oxynitrides, the interface's own dipole and the other properties are unchecked.", "properties": {"barrier for holes": {"bar": "missed, with an error in a change of 0.63 eV, where 0.5 was allowed and predicting no change gives 1.03", "least_change_taken_as_resolved": "0.65 eV"}}, "failed": {"barrier for electrons": "an error in a change of 1.63 eV, against a bar of 0.50 and 1.60 for predicting no change"}}, "known_limit": "Against 12 measured cases on GaN and SiC, ten of this method's conduction edges were within about 0.8 eV, as often high as low. MgO's was about 3 eV too low, and that of an oxide of Al and Ti 1.5 eV too high. So a change in the barrier for electrons between insulators was no better than predicting none.", "caveats": ["By our own rule, a cell is partly crystallised if its cations' strongest Bragg peak is over half a perfect crystal's. Glassy ones have 0.15 to 0.4 of it, and some lie between.", "The hybrid's gaps of these glasses can miss those of real films by about 2 eV either way. Silica's is 9.9 eV against a measured 8.9 (Afanas'ev and Stesmans, 2000), and MgO's barriers on GaN are 2.3 eV for holes and 0.1 for electrons, against a measured 1.2 and 2.8 (Supardan and colleagues, 2019)."], "quench_ps": 14.7, "partly_crystallised": false, "density_g_cm3": 3.773, "optical_permittivity_zz": 4.802, "gap_ev": {"r2scan": 3.015, "hse06": 4.006, "dielectric_dependent_pbe0": 4.407, "dielectric_dependent_pbe0_with_vibrations": 4.317}, "cations": {"Nb": {"anions_around": 5.8, "median_bond_angstrom": 1.996}, "Ti": {"anions_around": 5.304, "median_bond_angstrom": 1.925}}, "largest_force_left_ev_angstrom": 0.032, "structure_from_learned_potential": {"lattice_angstrom": [[11.038, 0.0, 0.0], [0.0, 11.038, 0.0], [0.0, 0.0, 11.038]], "sites_fractional": [["O", 0.1229, 0.981, 0.4333], ["O", 0.8607, 0.8535, 0.1725], ["O", 0.8556, 0.3942, 0.6506], ["O", 0.6655, 0.4811, 0.0826], ["Ti", 0.168, 0.7521, 0.3192], ["Ti", 0.6832, 0.6364, 0.1699], ["N", 0.5343, 0.7083, 0.1662], ["Ti", 0.6447, 0.1746, 0.5741], ["O", 0.116, 0.8825, 0.1993], ["O", 0.3465, 0.5168, 0.1222], ["Nb", 0.1792, 0.2044, 0.1802], ["O", 0.9655, 0.3355, 0.4149], ["Ti", 0.4067, 0.0169, 0.7181], ["O", 0.5883, 0.4779, 0.7365], ["O", 0.4158, 0.647, 0.6074], ["Nb", 0.4815, 0.5004, 0.5701], ["Ti", 0.8867, 0.6139, 0.9242], ["Ti", 0.4042, 0.3614, 0.1112], ["O", 0.8814, 0.994, 0.3617], ["Ti", 0.7023, 0.0471, 0.3514], ["O", 0.5059, 0.8765, 0.6656], ["O", 0.7711, 0.1861, 0.452], ["O", 0.205, 0.3365, 0.8251], ["Nb", 0.6906, 0.3044, 0.1368], ["O", 0.0084, 0.7763, 0.3821], ["O", 0.1216, 0.3753, 0.2375], ["O", 0.5433, 0.771, 0.454], ["O", 0.7115, 0.7235, 0.7045], ["O", 0.5671, 0.1877, 0.0695], ["N", 0.6706, 0.9339, 0.9871], ["O", 0.7618, 0.5128, 0.863], ["N", 0.3159, 0.2004, 0.4943], ["O", 0.7356, 0.3579, 0.297], ["Nb", 0.534, 0.0294, 0.0181], ["N", 0.0083, 0.1511, 0.2153], ["O", 0.3008, 0.945, 0.5992], ["O", 0.7279, 0.6761, 0.3221], ["O", 0.917, 0.6187, 0.7473], ["O", 0.5483, 0.1392, 0.371], ["N", 0.4338, 0.9596, 0.1398], ["Ti", 0.4602, 0.2733, 0.3863], ["Ti", 0.0007, 0.4705, 0.1659], ["Nb", 0.5821, 0.5042, 0.909], ["Nb", 0.6495, 0.8282, 0.5712], ["O", 0.1917, 0.0597, 0.0416], ["O", 0.2972, 0.2529, 0.0447], ["O", 0.9277, 0.0192, 0.0433], ["Ti", 0.1751, 0.2081, 0.9028], ["O", 0.5267, 0.3421, 0.2247], ["Ti", 0.8768, 0.6721, 0.3946], ["Ti", 0.9745, 0.9765, 0.2155], ["O", 0.0933, 0.3039, 0.6233], ["O", 0.1514, 0.4741, 0.4722], ["O", 0.3158, 0.3097, 0.2703], ["O", 0.6388, 0.9195, 0.2779], ["O", 0.5037, 0.1265, 0.6596], ["O", 0.2913, 0.7953, 0.0018], ["O", 0.931, 0.7772, 0.9005], ["Ti", 0.2616, 0.9209, 0.1046], ["Nb", 0.8959, 0.7951, 0.7084], ["O", 0.2521, 0.7374, 0.4576], ["O", 0.0788, 0.279, 0.0309], ["O", 0.3695, 0.3983, 0.6592], ["Nb", 0.764, 0.5291, 0.6735], ["O", 0.2645, 0.1296, 0.7556], ["O", 0.486, 0.6335, 0.9392], ["O", 0.781, 0.2457, 0.9931], ["O", 0.7546, 0.1445, 0.2169], ["Nb", 0.257, 0.2711, 0.6491], ["Ti", 0.9334, 0.1949, 0.0408], ["O", 0.9539, 0.0656, 0.6004], ["O", 0.898, 0.5688, 0.5206], ["O", 0.1611, 0.5992, 0.2614], ["O", 0.772, 0.691, 0.0328], ["O", 0.9967, 0.1628, 0.8603], ["Ti", 0.8884, 0.1049, 0.7416], ["O", 0.6654, 0.9981, 0.525], ["N", 0.8308, 0.819, 0.537], ["Ti", 0.9773, 0.9334, 0.4978], ["O", 0.6519, 0.5458, 0.5405], ["Ti", 0.3849, 0.6775, 0.0836], ["O", 0.7435, 0.1797, 0.7029], ["O", 0.4353, 0.0131, 0.8818], ["O", 0.3997, 0.4672, 0.418], ["O", 0.9973, 0.5411, 0.0137], ["O", 0.4865, 0.3798, 0.9577], ["Ti", 0.0005, 0.4186, 0.5421], ["Ti", 0.8592, 0.2504, 0.3237], ["Ti", 0.2764, 0.0414, 0.4372], ["Ti", 0.2367, 0.4662, 0.3385], ["O", 0.8901, 0.3441, 0.1514], ["Nb", 0.826, 0.8778, 0.009], ["O", 0.8439, 0.9495, 0.7872], ["O", 0.0379, 0.8405, 0.6415], ["O", 0.3191, 0.7753, 0.2243], ["O", 0.3948, 0.9239, 0.3976], ["O", 0.9212, 0.5687, 0.2634], ["Ti", 0.3821, 0.8081, 0.5345], ["O", 0.5578, 0.3186, 0.5193], ["Ti", 0.4863, 0.853, 0.2632], ["O", 0.2581, 0.081, 0.2696]]}, "structure_after_r2scan": {"lattice_angstrom": [[11.106, 0.532, 0.155], [0.532, 11.003, -0.365], [0.155, -0.365, 11.227]], "sites_fractional": [["O", 0.1315, 0.9492, 0.4387], ["O", 0.8538, 0.8617, 0.1606], ["O", 0.8426, 0.4066, 0.6122], ["O", 0.6841, 0.4826, 0.071], ["Ti", 0.1721, 0.7767, 0.3369], ["Ti", 0.6958, 0.6365, 0.1505], ["N", 0.5386, 0.7074, 0.1749], ["Ti", 0.6291, 0.1847, 0.595], ["O", 0.1124, 0.8854, 0.1985], ["O", 0.3609, 0.5079, 0.1427], ["Nb", 0.1649, 0.1908, 0.1821], ["O", 0.9905, 0.2708, 0.4407], ["Ti", 0.4001, 0.0344, 0.7287], ["O", 0.5804, 0.4785, 0.7383], ["O", 0.4126, 0.6688, 0.6271], ["Nb", 0.4685, 0.5095, 0.5824], ["Ti", 0.8895, 0.6059, 0.893], ["Ti", 0.434, 0.3428, 0.1336], ["O", 0.9003, 0.0166, 0.3571], ["Ti", 0.6639, 0.0695, 0.355], ["O", 0.5093, 0.895, 0.6769], ["O", 0.7442, 0.1888, 0.4615], ["O", 0.2621, 0.3377, 0.8623], ["Nb", 0.7142, 0.3021, 0.1553], ["O", 0.0005, 0.7795, 0.3718], ["O", 0.1355, 0.3734, 0.2086], ["O", 0.5466, 0.7745, 0.4608], ["O", 0.7071, 0.7239, 0.6841], ["O", 0.5566, 0.1902, 0.1066], ["N", 0.6575, 0.9463, 0.9895], ["O", 0.7607, 0.5116, 0.8482], ["N", 0.2991, 0.2075, 0.5266], ["O", 0.8049, 0.3466, 0.2899], ["Nb", 0.5137, 0.0452, 0.0314], ["N", 0.9981, 0.1525, 0.1972], ["O", 0.2983, 0.9568, 0.6115], ["O", 0.7579, 0.6616, 0.2962], ["O", 0.9071, 0.6096, 0.7182], ["O", 0.5172, 0.1517, 0.3657], ["N", 0.4273, 0.9587, 0.1421], ["Ti", 0.4137, 0.279, 0.4316], ["Ti", 0.0206, 0.4326, 0.0902], ["Nb", 0.5898, 0.4811, 0.9146], ["Nb", 0.6465, 0.8442, 0.5685], ["O", 0.1989, 0.0524, 0.0532], ["O", 0.3243, 0.2306, 0.0699], ["O", 0.9292, 0.0053, 0.0277], ["Ti", 0.2442, 0.1979, 0.9261], ["O", 0.5664, 0.3783, 0.2241], ["Ti", 0.9164, 0.6416, 0.3338], ["Ti", 0.964, 0.9746, 0.1996], ["O", 0.0901, 0.3661, 0.6634], ["O", 0.1497, 0.4424, 0.4499], ["O", 0.3441, 0.3156, 0.2812], ["O", 0.6315, 0.9209, 0.2914], ["O", 0.489, 0.1457, 0.685], ["O", 0.2972, 0.7734, 0.0102], ["O", 0.9227, 0.7706, 0.8791], ["Ti", 0.2639, 0.9031, 0.1097], ["Nb", 0.8925, 0.7893, 0.6928], ["O", 0.2693, 0.7438, 0.4621], ["O", 0.095, 0.2604, 0.0084], ["O", 0.3458, 0.4286, 0.669], ["Nb", 0.7389, 0.535, 0.6694], ["O", 0.2437, 0.1387, 0.7602], ["O", 0.4907, 0.6159, 0.9556], ["O", 0.7684, 0.2064, 0.0077], ["O", 0.746, 0.1405, 0.2335], ["Nb", 0.2458, 0.305, 0.6871], ["Ti", 0.935, 0.1806, 0.0103], ["O", 0.9428, 0.0656, 0.5974], ["O", 0.9274, 0.5499, 0.4591], ["O", 0.1712, 0.6171, 0.2867], ["O", 0.7782, 0.6948, 0.0177], ["O", 0.962, 0.1585, 0.8481], ["Ti", 0.8649, 0.0975, 0.7397], ["O", 0.6388, 0.0162, 0.5276], ["N", 0.8246, 0.8438, 0.5405], ["Ti", 0.9676, 0.9281, 0.4947], ["O", 0.6329, 0.5397, 0.5384], ["Ti", 0.3945, 0.6618, 0.1029], ["O", 0.7268, 0.1987, 0.7173], ["O", 0.4068, 0.0577, 0.8973], ["O", 0.3876, 0.473, 0.438], ["O", 0.0127, 0.5198, 0.9526], ["O", 0.5048, 0.3632, 0.9688], ["Ti", 0.9999, 0.4106, 0.5273], ["Ti", 0.8741, 0.2071, 0.3516], ["Ti", 0.2602, 0.044, 0.458], ["Ti", 0.2374, 0.4677, 0.3266], ["O", 0.8909, 0.3507, 0.0847], ["Nb", 0.817, 0.8778, 0.9986], ["O", 0.8256, 0.9472, 0.7836], ["O", 0.0333, 0.8265, 0.6291], ["O", 0.3201, 0.785, 0.2319], ["O", 0.3877, 0.9358, 0.4055], ["O", 0.9616, 0.5596, 0.1923], ["Ti", 0.3836, 0.8134, 0.5427], ["O", 0.5348, 0.3198, 0.5423], ["Ti", 0.4868, 0.8616, 0.2659], ["O", 0.2323, 0.1054, 0.3035]]}, "run_times": ["r²SCAN and HSE06 on the channel's crystal in our DFT code (4 atoms): 11 s on 16 vCPUs (Intel Xeon).", "melt, quench and vibrations of the glass with PET-MAD, 6 runs (101 atoms): 1,855 to 2,249 s each on 4 vCPUs (AMD EPYC).", "r²SCAN relaxation of the glass in our DFT code, 6 runs (101 atoms): 320 to 1,122 s each on 16 vCPUs (Intel Xeon).", "levels of the glass in our DFT code, once with HSE06 and twice with dielectric-dependent PBE0, 6 runs (101 atoms): 328 to 439 s each on 16 vCPUs (Intel Xeon).", "melt and quench of the insulator on the channel with PET-MAD, 10 runs (289 atoms): 892 to 1,860 s each on 16 vCPUs (AMD EPYC, Intel Xeon).", "r²SCAN relaxation of the stack in our DFT code, 10 runs (379 atoms): 463 to 1,381 s each on 16 vCPUs (Intel Xeon)."]}